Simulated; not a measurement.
{"formula": "CsSc(SeO3)2", "space_group": "Pnma", "property": "large polarons", "method": {"name": "r²SCAN, by Fröhlich's model and Feynman's solution of it, from the band masses, the Born charges and the vibrations at Γ", "program": "dft", "known_error": "In our tests on six simple semiconductors and halides, the electrons' coupling lay within 20% of the value that follows from measurements in five (listed by Devreese, arXiv:cond-mat/0004497) and was half of it in CuCl (whose measured phonon we took from memory), and holes, edges of d or f bands and compounds of Pb, Bi or Po weren't tested."}, "notes": ["Spin–orbit coupling is left out. Where an edge is made of the levels of Se, other than s levels, it can change that carrier's mass severalfold, and the other values change with the mass.", "Masses are in electron masses, at the polar phonons' energy from each band edge, and α is the Fröhlich coupling. The model leaves out short-range forces, which can trap a carrier whatever its α.", "Here k is in the reciprocal vectors of the cell that is given.", "The remaining notes are on the crystal's structure and ground state.", "The gap in r²SCAN is typically 20 to 30% too narrow, by our tests."], "caution": "Some of these results are doubtful; see the notes after them.", "values": {"electron_frohlich_coupling": null, "electron_polaron_binding_meV": null, "electron_polaron_mass_m_e": null, "hole_frohlich_coupling": null, "hole_polaron_binding_meV": null, "hole_polaron_mass_m_e": null, "mean_longitudinal_polar_phonon_meV": null}, "structure": {"cell": {"a": 17.629, "b": 5.629, "c": 7.015}, "sites": [["Cs", "4c", 0.1064, 0.25, 0.1299], ["Sc", "4c", 0.3705, 0.25, 0.1465], ["Se", "4c", 0.0314, 0.25, 0.6091], ["Se", "4c", 0.2505, 0.25, 0.5844], ["O", "4c", 0.315, 0.25, 0.405], ["O", "4c", 0.4348, 0.25, 0.8848], ["O", "8d", 0.0524, 0.0139, 0.7518], ["O", "8d", 0.1953, 0.0164, 0.5209]], "relaxed_in": "r²SCAN", "starting_structure": "a measured one from the Crystallography Open Database"}, "ground_state": {"method": "r²SCAN", "program": "dft", "energy_above_hull_meV_per_atom": 0, "magnetic_order": "none"}, "notes_on_the_results": {"notes": ["A polar vibration is so soft that the coupling depends on small errors in the forces. The lowest polar one lies at 11 cm⁻¹, and its kinetic energy is 41% O, 25% Cs, 22% Se and 12% Sc. Adding (2.5 meV)² to the square of each vibration's energy changes the coupling by more than our limit of 8%.", "ε∞ is 3.17 and ε₀ is too large to be sure of, and 1/ε∞ − 1/ε₀, as a mean over directions, is 0.230. The longitudinal polar modes that screen most lie between 2 and 102 meV. One mean stands for them only roughly. Of all this, only ε∞ counts as a value.", "Electrons, at the zone-boundary point k = (0, 0.5, 0.5): the conductivity mass is 2.3, and α uses ⟨√m⟩² = 2.4, over 2 bands. Summed over the polar modes, α is 8.94, and with a mean phonon of 32 meV the length √(ħ/2mω) is 7.0 Å. The polaron is bound by 367 meV, and its mass is 200. The bands' mixing, which is left out, would make the polaron heavier. By direction and band, the masses run from about 1.4 to 6.4 or more, so one mass stands for them only roughly. The polaron's binding and mass are unsure, since so strongly coupled a carrier may well trap itself and hop, which a large polaron's model doesn't describe. None of these numbers for the electrons counts as a value, since they rest on that soft vibration, and since in r²SCAN another valley at a point near k = (0, 0.04, 0), or a flat stretch of the band, lies within 0.05 eV of their edge, and the model leaves that out.", "Holes, at a point near k = (0, 0.25, 0.27): the conductivity mass is 4.7, and α uses ⟨√m⟩² = 5.7. Summed over the polar modes, α is 13.54, and with a mean phonon of 33 meV the length √(ħ/2mω) is 4.5 Å. The polaron is bound by 733 meV, and its mass is 3100. By direction and band, the masses run from about 3.4 to 15 or more, so one mass stands for them only roughly. The polaron's binding and mass are unsure, since so strongly coupled a carrier may well trap itself and hop, which a large polaron's model doesn't describe. None of these numbers for the holes counts as a value, since they rest on that soft vibration.", "The lowest vibration at Γ, at 11 cm⁻¹, is too near zero to tell whether the crystal would distort."]}, "run_times": {"this_property": ["r²SCAN DFPT Γ-point phonons, permittivity and Born charges with their ground state (40 atoms, 16 k-points, further k-points of its own for the field's response): 8 s on one H100 GPU.", "r²SCAN single point with band energies, 3 runs (40 atoms, 16 k-points): from 14 s (bands at 17 k-points) to 39 s (bands at 204 k-points) on 16 vCPUs, summing to 84 s.", "r²SCAN single point with band energies (40 atoms, 16 k-points, bands at 1 k-point): 11 s on 4 vCPUs (AMD EPYC).", "Together these used 23 vCPU-minutes and 8 s of an H100."]}}